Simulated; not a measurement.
{"formula": "MnIr5", "space_group": "P2/m", "property": "surface energy and work function", "of": {"face": "(1 0 -1)", "termination": "half a plane of Mn, with Ir at 0.63 Å beneath it as cut"}, "method": {"name": "r²SCAN on a slab", "program": "dft", "known_error": "In our r²SCAN tests on four faces of Fe and Ni, work functions were 0.25 to 1.0 eV too low, and Fe's mean surface energy matched measurement; other magnets' are untested."}, "notes": ["The slab was started in the crystal's magnetic order, and no other was tried at the face.", "The surface stress is rough: in our test on one face of a metal, it went from 0.8 to 1.9 N/m with the mesh and the thickness.", "The moments are sizes, for each element's outermost atoms, however deep those lie. Each is within a sphere whose radius is about 0.4 of its atom's shortest bond, so a change in that bond at the face changes the value by that alone.", "The cut leaves half of one plane on each side, and a face that ends in a whole plane can have very different values.", "The cut breaks 31.8 Ir–Ir (2.70 to 2.73 Å) and 22.7 Mn–Ir (2.69 to 2.71 Å) bonds per nm², for the two new faces together.", "The slab is bare and stoichiometric. A learned potential (PET-OMat) chose its cut and starting positions, from which r²SCAN relaxed it. A reconstruction may have been missed, and no other thickness was tried.", "The values leave out spin–orbit coupling.", "The remaining notes are on the crystal's structure and ground state.", "r²SCAN can give a metal moments that are too large, or that the real one lacks, and can choose the wrong order."], "values": {"surface_energy_J_per_m2": 2.59, "work_function_eV": 4.81, "tensile_surface_stress_averaged_over_directions_N_per_m": 2.6, "outer_atoms_move_out_from_slab_middle_A": {"Mn": -0.12}, "moment_within_spheres_of_topmost_atoms_μB": {"Mn": 3.94}, "their_moment_within_spheres_in_the_crystal_μB": {"Mn": 3.55}}, "structure": {"cell": {"a": 4.681, "b": 2.719, "c": 6.628, "beta": 90.3}, "sites": [["Mn", "1a", 0, 0, 0], ["Ir", "1e", 0.5, 0.5, 0], ["Ir", "2m", 0.3358, 0, 0.6697], ["Ir", "2n", 0.1651, 0.5, 0.3309]], "relaxed_in": "r²SCAN", "starting_structure": "a calculated one from the Alexandria database", "slab": {"atoms": 72, "thickness_A": 11.5, "surface_cell": {"a": 5.44, "b": 16.19, "gamma": 90.0}}}, "ground_state": {"method": "r²SCAN", "program": "dft", "energy_above_hull_meV_per_atom": 18, "magnetic_order": "antiferromagnetic"}, "notes_on_the_results": {"notes": ["Another cut of this face gives 2.6 J/m², as the mean of its two sides."]}, "run_times": {"this_property": ["The learned potential PET-OMat, first guess at the structure, which DFT may not use (12 atoms): 9 s on 4 vCPUs (AMD EPYC).", "The learned potential PET-OMat, screening and relaxations of candidate slabs, 3 runs (at most 96 atoms): from 50 s (1 face) to 2.0 min (13 faces) on 16 vCPUs (Intel Xeon), summing to 3.8 min.", "r²SCAN relaxation in a fixed cell, 5 runs (spin-polarised, cell with vacuum): from 42 s (24 atoms, 49 k-points, 5 steps) to 4.3 min (72 atoms, 21 k-points, 5 steps) on 16 vCPUs, summing to 14 min.", "r²SCAN single point, 10 runs (spin-polarised): from 37 s (12 atoms, 10×10×10 k-mesh) to 4.7 min (72 atoms, 50 k-points, cell with vacuum) on 16 vCPUs, summing to 25 min.", "Together these used 11 vCPU-hours.", "These runs were for 5 cuts of its faces together."]}}